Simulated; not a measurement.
{"formula": "TlCuPaTe4", "space_group": "P2_1/m", "property": "relaxed structure and formation energy", "method": {"name": "r²SCAN+rVV10", "program": "dft", "known_error": "On compounds of Pa to Cm in our tests, with or without rVV10, it missed over 50 measured formation enthalpies by 0.07 to 0.08 eV per atom and 147 volumes by 2.2% on average. Its competing phases and elements may have used any of our builds. Put on one zero, their energies agreed within 0.13 meV per atom in nine of ten, but about one magnetic run in fifty ended in another state."}, "notes": ["A learned potential took the relaxation's first steps, and DFT finished it. No distortion of lower symmetry was looked for, except any that an order of spins or orbitals brings, so the crystal may be unstable against one.", "The values with spin–orbit coupling rest on a further run, with no atom moved. All the others leave it out. With Pa to Cm we haven't tested the coupling's effect on the formation energy against measurement, and it can differ much between functionals and between programs.", "The hull is built from a list of measured and predicted phases of these elements, in the same method. Most of those were relaxed by a learned potential and then loosely by DFT, which in a few left the potential's cell as it was.", "In our tests the cohesive energies of 22 transition metals missed by 0.4 eV per atom on average, and a compound carries its elements' errors in proportion.", "In our tests the cohesive energies of Th to Cm missed by up to 1 eV per atom.", "Without spin–orbit coupling, which lowers free atoms of Tl, Pb, Bi and Po, the cohesive energy is too high.", "The states at the Fermi level are averaged over about 0.1 eV.", "A label such as Te1 counts that element's sites, in the structure's order.", "The formation energy is relative to hcp Tl, fcc Cu, tetragonal Pa and trigonal Te.", "Our list of phases has no other structure of this formula, so none was compared.", "Few compounds of Pa have been made, so a missing competing phase is likelier than usual.", "Protactinium has no stable isotope, so this crystal is radioactive."], "values": {"formation_energy_eV_per_atom": -0.609, "energy_above_hull_meV_per_atom": 0, "cohesive_energy_eV_per_atom": 3.95, "band_gap_eV": 0.0, "states_at_fermi_level_per_eV_per_atom": 0.19, "unenhanced_sommerfeld_coefficient_mJ_per_K2_per_mol_of_atoms": 0.44, "density_g_per_cm3": 8.05, "volume_Å3_per_atom": 29.74, "magnetic_order": "none", "formation_energy_with_spin_orbit_eV_per_atom": -0.602, "band_gap_with_spin_orbit_eV": 0.0, "states_at_fermi_level_with_spin_orbit_per_eV_per_atom": 0.29, "dimensions_of_bonding": 3, "is_polar": false, "nearest_neighbours_Å": {"Cu–Te": 2.52, "Pa–Te": 2.98, "Tl–Te": 3.37}, "neighbours": {"Tl": "8 Te at 3.37 to 3.70 Å", "Cu": "4 Te (1 at 2.52, 1 at 2.53 and 2 at 2.60 Å) and 1 Pa at 3.15 Å [CuTe₄, with angles of 76, 104, 117 and 127°]", "Pa": "8 Te at 2.98 to 3.33 Å and 1 Cu at 3.15 Å", "Te1": "1 Cu at 2.53 Å, 1 Pa at 2.98 Å and 3 Tl (1 at 3.42 and 2 at 3.43 Å)", "Te2": "1 Cu at 2.52 Å, 3 Pa (1 at 3.07 and 2 at 3.33 Å) and 1 Tl at 3.37 Å", "Te3": "1 Cu at 2.60 Å, 2 Te at 3.06 and 3.20 Å, 2 Pa at 3.14 and 3.20 Å and 2 Tl at 3.52 and 3.70 Å"}, "lowest_mixture_of_other_formulas": [{"formula": "PaTe3", "space_group": "P2_1/m", "share_of_atoms": 0.44, "formation_energy_eV_per_atom": -0.881, "structure_is_by_analogy": true}, {"formula": "TlCu2Te2", "space_group": "I4/mmm", "share_of_atoms": 0.275, "formation_energy_eV_per_atom": -0.184, "structure_is_from": "the Materials Project"}, {"formula": "TlCuPaTe3", "space_group": "Cmcm", "share_of_atoms": 0.198, "formation_energy_eV_per_atom": -0.685, "structure_is_from": "OQMD"}, {"formula": "Tl5Te3", "space_group": "I4/mcm", "share_of_atoms": 0.088, "formation_energy_eV_per_atom": -0.338, "structure_is_from": "the Materials Project"}], "energy_above_that_mixture_meV_per_atom": -7}, "structure": {"cell": {"a": 7.354, "b": 6.255, "c": 9.569, "beta": 108.9}, "sites": [["Tl", "2e", 0.2379, 0.25, 0.0529], ["Cu", "2e", 0.7262, 0.25, 0.6706], ["Pa", "2e", 0.2731, 0.25, 0.5636], ["Te", "2e", 0.5629, 0.25, 0.8657], ["Te", "2e", 0.5638, 0.25, 0.3946], ["Te", "4f", 0.0174, 0.5056, 0.712]], "relaxed_in": "r²SCAN+rVV10", "before_relaxation": {"source": "a calculated one from the Alexandria database", "space_group": "P2_1/m", "cell": {"a": 7.468, "b": 6.246, "c": 9.841, "beta": 108.16}, "sites": [["Tl", "2e", 0.2485, 0.25, 0.053], ["Cu", "2e", 0.7231, 0.25, 0.6666], ["Pa", "2e", 0.2729, 0.25, 0.5595], ["Te", "2e", 0.5521, 0.25, 0.8542], ["Te", "2e", 0.5665, 0.25, 0.3969], ["Te", "4f", 0.0164, 0.5044, 0.7076]]}}, "notes_on_the_results": {"notes": ["Through its 8 Te, Tl shares faces with 2 Pa, edges with 4 Tl, 3 Cu and 2 Pa, and corners with 2 Tl, 2 Cu and 4 Pa. Through its 4 Te, Cu shares edges with 3 Tl and 4 Pa, and corners with 2 Tl. Through its 8 Te, Pa shares faces with 2 Tl, edges with 2 Tl, 4 Cu and 4 Pa, and corners with 4 Tl and 2 Pa.", "The relaxed crystal is itself among the listed phases, one from Alexandria.", "No lower state came from starting with parallel or opposed spins. The first, coarse run had moments, which died in the relaxation.", "Its electrons could fill whole bands, but these overlap the next by at least 1.10 eV. DFT can miss strong correlation in the 5f bands of protactinium, so the real states at the Fermi level may be quite different."]}, "run_times": {"relaxation_and_ground_state": ["The learned potential PET-MAD, first guess at the structure, which DFT may not use (14 atoms): 13 s on 4 vCPUs (Intel Xeon).", "r²SCAN+rVV10 single point (14 atoms, 24 k-points, spin-polarised): 58 s on 4 vCPUs (Intel Xeon).", "r²SCAN+rVV10 single point, 10 runs (light settings): from 6 s (14 atoms, 120 k-points) to 69 s (28 atoms, 60 k-points, spin-polarised) on 16 vCPUs, summing to 4.7 min.", "r²SCAN+rVV10 relaxation, 3 runs (14 atoms): from 16 s (200 k-points, 4 steps) to 74 s (90 k-points, spin-polarised, 8 steps) on 16 vCPUs, summing to 2.1 min.", "r²SCAN+rVV10 single point (14 atoms, 120 k-points, spin-polarised, light settings): 29 s on 16 vCPUs (AMD EPYC).", "r²SCAN+rVV10 single point with band energies (14 atoms, 120 k-points, bands at 180 k-points): 33 s on 16 vCPUs (Intel Xeon).", "r²SCAN+rVV10 single point with density of states (14 atoms, 48 k-points, 384-point k-mesh for the density of states): 27 s on 16 vCPUs (Intel Xeon).", "r²SCAN+rVV10+SOC single point with density of states (14 atoms, 48 k-points, 384-point k-mesh for the density of states): 55 s on 16 vCPUs (Intel Xeon).", "Together these used 2.5 vCPU-hours."]}}